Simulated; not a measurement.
{"formula": "Zr2RuAu", "space_group": "P4/mmm", "property": "electric field gradients and quadrupole couplings", "method": {"name": "r²SCAN", "program": "dft", "known_error": "These runs use's own PAW data, which differ from the ground state's."}, "notes": ["The gradients are for atoms at rest. Vzz is the tensor's principal value of largest size. A coupling is the size of eQVzz/h, for the isotope's tabulated quadrupole moment Q (Stone, IAEA, INDC(NDS)-0833, 2021).", "Spin–orbit coupling is left out, which can move the gradients at and beside Au. In our tests it moved some heavy elements' by next to nothing, and Bi's in Bi₂Se₃ by over half."], "caution": "Some of these results are doubtful; see the notes after them.", "structure": {"cell": {"a": 3.226, "c": 7.171}, "sites": [["Zr", "2g", 0, 0, 0.2304], ["Ru", "1c", 0.5, 0.5, 0], ["Au", "1d", 0.5, 0.5, 0.5]], "relaxed_in": "r²SCAN", "starting_structure": "a calculated one from the Alexandria database"}, "values": {"sites": {"Zr": {"Vzz_1e21_V_per_m2": 0.12, "asymmetry": 0.0, "isotope": "91Zr", "quadrupole_coupling_size_MHz": 0.522, "highest_NQR_line_MHz": 0.157}, "Ru": {"Vzz_1e21_V_per_m2": 1.12, "asymmetry": 0.0, "isotope": "101Ru", "quadrupole_coupling_size_MHz": 12.5, "highest_NQR_line_MHz": 3.75}, "Au": {"Vzz_1e21_V_per_m2": -2.05, "asymmetry": 0.0, "Vzz_axis": "along c", "isotope": "197Au", "quadrupole_coupling_size_MHz": 27.2, "highest_NQR_line_MHz": 13.6}}}, "ground_state": {"method": "r²SCAN", "program": "dft", "energy_above_hull_meV_per_atom": 79, "magnetic_order": "none"}, "notes_on_the_results": {"notes": ["By Löwdin's projections in the DFT code, Au's d orbitals hold 9.57 electrons, and dxy + dx²−y² − (dxz + dyz)/2 − dz² is +0.02, with z along the axis of Vzz. These counts move charge from anions to cations, so they compare only between sites with like neighbours, and to about 0.03 electron. A positive imbalance makes Vzz more positive, but uneven p orbitals, which aren't counted, often outweigh it.", "The gradient at Au is less sure than the known error says. Those of linear gold(I) were 11 to 38% too small, and those of square-planar gold(III) up to 1.9 mm/s off, most of all where the measured one is near zero.", "At Zr and Ru, a coarser mesh of k-points may change the gradient by up to a quarter, or by 0.04 × 10²¹ V/m² where it is small."]}, "run_times": {"this_property": ["r²SCAN single point with electric field gradients (4 atoms, 13,520 k-points): 1.9 min on 4 vCPUs (Intel Xeon).", "r²SCAN single point with electric field gradients on a coarser k-mesh as a check (4 atoms, 5,184 k-points): 70 s on 4 vCPUs (Intel Xeon).", "r²SCAN single point (4 atoms, 2,700 k-points): 20 s on 4 vCPUs (AMD EPYC).", "Together these used 14 vCPU-minutes."]}}